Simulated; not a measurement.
{"formula": "CaCrAs2", "space_group": "R-3m", "property": "optical response and colour of a metal", "method": {"name": "r²SCAN", "program": "dft", "known_error": "In our tests on 21 metals, its reflectance near 633 nm missed the measured one by 4 percentage points in the median, but by 19 to 28 in copper, TiN and AuAl₂, and in an earlier test by 38 in VN."}, "notes": ["The spectrum is that of independent particles, without local fields or spin–orbit coupling. The free electrons' damping isn't calculated, but taken as 0.1 eV. The transitions between bands are smeared by 0.1 eV, and their lifetimes, which would smooth peaks and dips, are left out.", "A reflectance is a flat surface's at normal incidence, and the colour is that of its mirror reflection in daylight. They and ε are means over polarisations. The film is free-standing and has that mean ε, and the sunlight is AM1.5G. The sphere is far smaller than the wavelength, and a value for a range is a mean over photon energy. The dip is the lowest clear local minimum from 390 to 750 nm, and its place is only rough.", "These are the figures of the magnetic order that is given, and can change much with that order. The plasma energy and colour can be far off if the moments are false.", "The lowest plasmon is taken as the first energy at which ε₁ rises through zero with an ε₂ under 2, or under 5 if that zero is sharp. The strongest peak of energy loss can lie far higher. Over 8 eV ε₁ often grazes zero, so the plasmon can be many eV wide, and another zero could have counted. Its energy hasn't been tested against measurement.", "The remaining notes are on the crystal's structure and ground state.", "r²SCAN puts the magnetic metals Cr, Fe and Co too low in energy beside many of their compounds, so one that has been made can seem unstable, most of all where that element is among its competing phases.", "r²SCAN can give a metal moments that are too large, or that the real one lacks, and can choose the wrong order."], "caution": "The crystal's structure or ground state is in some doubt; see the notes after the results.", "values": {"unscreened_plasma_energy_of_free_electrons_eV": 3.24, "least_unscreened_plasma_energy_over_polarisations_eV": 1.47, "polarisation_of_plasmon_and_onset": "across c", "lowest_plasmon_eV": 17.06, "interband_onset_eV": null, "reflectance_percent": {"450 nm": 40, "550 nm": 39, "633 nm": 36, "650 nm": 35}, "permittivity_at_633_nm": {"ε1": 9.3, "ε2": 9.6}, "dip_in_reflectance": {"wavelength_nm": 720, "reflectance_percent": 26}, "interband_ε2": {"0.5 eV": 27, "0.75 eV": 30, "1 eV": 13, "1.25 eV": 8.5, "1.5 eV": 7.5, "2 eV": 10, "3 eV": 9.9, "5 eV": 8.4}, "colour_CIELAB": {"L*": 68, "a*": -2, "b*": -1, "C*": 3}, "sunlight_absorbed_by_an_opaque_piece_percent": 57, "daylight_through_a_10_nm_film_percent": 36, "width_of_hyperbolic_range_eV": 0.0, "absorption_of_a_small_sphere_in_water_um2_per_um3": {"400 to 700 nm": 14, "700 to 1350 nm": 11}, "mean_interband_ε2_from_800_to_2500_nm": 17}, "structure": {"cell": {"a": 3.867, "c": 19.146}, "sites": [["Ca", "3a", 0, 0, 0], ["Cr", "3b", 0, 0, 0.5], ["As", "6c", 0, 0, 0.2328]], "relaxed_in": "r²SCAN", "starting_structure": "a calculated one from the Alexandria database"}, "ground_state": {"method": "r²SCAN", "program": "dft", "energy_above_hull_meV_per_atom": 77, "magnetic_order": "antiferromagnetic", "kind_of_order_is_decided_in_this_method": false}, "notes_on_the_results": {"notes": ["The free electrons' plasma energy is 3.24 eV (3.8 across c and 1.5 along c). The plasmon is given for light polarised across c, where the crystal conducts best. That polarisation's ε₁ first rises through zero at 1.49 eV, but with an ε₂ of 8.7 that is too damped to count as a plasmon. The lowest zero that is sharp, or has little loss, is the plasmon at 17.06 eV.", "Up to 8 eV, the mean ε₂ of the transitions between bands has local peaks of 12 at 2.4 eV and 10 at 3.9 eV. For light polarised across c, the ε₂ of the transitions between bands is already over 1 at 0.3 eV, the lowest energy that is looked at, so no onset is given. A clear window, in which it stays under 1 just above the plasmon, is looked for only where the plasmon lies under 5 eV.", "At 633 nm, depending on the polarisation, it reflects 35% across c and 39% along c, a contrast of 4 points.", "Between 0.5 and 5 eV, a small sphere of it in water absorbs with its most prominent peak at 1.60 eV, where its cross-section for each volume is 14 μm² per μm³ and ε is 0.65 + 7.0i for the polarisation that absorbs most. By 5 eV that cross-section has risen further, to 49. The sphere's plasmon needs ε₁ near −3.5 and a small ε₂.", "From 0.3 eV, the lowest energy that is looked at, to 0.72 eV, ε₁ is negative for one polarisation and positive for another, and that is the widest of several such stretches. But to count as hyperbolic it has to be larger in size than ε₂ in both, and no such range is 0.05 eV wide. Within that stretch it comes nearest at 0.39 eV, where ε is −69 + 52i across c and 25 + 33i along c.", "The remaining notes are on the crystal's structure and ground state.", "The magnetic order is undecided, since the lowest states are too close to rank with confidence."]}, "run_times": {"this_property": ["r²SCAN single point with independent-particle optics (8 atoms, 1,568 k-points, 123 bands, k·p interpolation between the k-points, spin-polarised): 61 s on 16 vCPUs (AMD EPYC)."]}}